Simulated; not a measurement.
{"formula": "BaPt(SO4)2", "space_group": "C2/m", "property": "orbital make-up of the electronic states", "method": {"name": "r²SCAN, with Löwdin's projections of the states", "program": "our DFT code", "known_error": "In our tests on 61 crystals, our DFT code and VASP agreed within 0.05 eV on a centre and 1 point on a share nine times in ten, but another choice of orbitals often changes a share by 10 to 60% of itself, and typically moves a centre by 0.1 eV, or by 0.3 for an early metal's d and 0.7 for a metal's p."}, "notes": ["Our DFT code projects the states on free atoms' orbitals, made orthogonal by Löwdin's method, and our own script averages over energy, so counts and shares are approximate.", "A shell's centre is the mean energy of the middle 80% of its filled states, over all its element's atoms, and its marks are the means around their 10% and 90% points. Its count includes its share of the bonds, so a formally empty shell has one too.", "What a shell has below the lowest energy that is counted, as in the 2s bands of N, O and F, is left out, so its count can be short.", "Energies are from the valence-band top, and states are counted down to −12 eV, or −17 for Ba 5p. A shell may have gaps between its marks, so its centre is a mean and needn't be a level. Weight in a distant band can pull a mark far out, and the centre too.", "The shares of the highest filled and the lowest empty state are means over any states that are degenerate with them. Those within 0.3 eV can differ, since a flatter band nearby can outweigh that state.", "The rest of the states lies in shells that aren't named, such as most elements' outer s, or in no orbital, as between the atoms. Most metals' empty p shells aren't projected on, so their neighbours' counts and shares take in part of that weight.", "The empty d shell of Ba is projected on for the shares, and not for the counts.", "The d shell of Ba is wide enough to take in part of the neighbours' states, so its weight in the filled states can be too high.", "These states are calculated without spin–orbit coupling, which would split Ba 5p and Pt 5d.", "The remaining notes are on the crystal's structure and ground state.", "In our tests on compounds of Rh, Ir, Pd, Pt or Au with oxygen or a halogen, the gap in r²SCAN was typically 30 to 50% narrower than HSE06's, which may itself be too wide."], "structure": {"cell": {"a": 10.57, "b": 5.048, "c": 8.212, "beta": 119.53}, "sites": [["Ba", "2a", 0, 0, 0], ["Pt", "2c", 0, 0, 0.5], ["S", "4i", 0.406, 0, 0.23], ["O", "4i", 0.2853, 0, 0.2657], ["O", "4i", 0.3672, 0, 0.032], ["O", "8j", 0.0027, 0.2592, 0.3145]], "relaxed_in": "r²SCAN", "starting_structure": "a calculated one from the Alexandria database"}, "values": {"filled_shells": {"Ba 5p": {"electrons_per_atom": 6.0, "centre_eV": -11.86, "lower_mark_eV": -12.1, "upper_mark_eV": -10.2}, "Pt 5d": {"electrons_per_atom": 8.4, "centre_eV": -1.35, "lower_mark_eV": -6.2, "upper_mark_eV": -0.3}, "S 3p": {"electrons_per_atom": 1.2, "centre_eV": -7.78, "lower_mark_eV": -9.2, "upper_mark_eV": -4.9}, "O 2p": {"electrons_per_atom": 4.9, "centre_eV": -4.65, "lower_mark_eV": -8.6, "upper_mark_eV": -2.2}}, "shares_within_0.3_eV_of_the_valence_band_top_percent": {"Pt 5d": 65, "O 2p": 30, "Ba 5d": 1, "the rest": 4}, "shares_within_0.3_eV_of_the_conduction_band_bottom_percent": {"Pt 5d": 58, "O 2p": 24, "S 3p": 4, "Ba 5d": 1, "the rest": 13}, "shares_of_the_highest_filled_state_percent": {"Pt 5d": 62, "O 2p": 35, "the rest": 3}, "shares_of_the_lowest_empty_state_percent": {"Pt 5d": 58, "O 2p": 23, "S 3p": 5, "the rest": 14}}, "ground_state": {"method": "r²SCAN", "program": "our DFT code", "energy_above_hull_meV_per_atom": 30, "magnetic_order": "none"}, "notes_on_the_results": {"notes": ["The highest energy at which Ba 5p holds most of the states is −11.78 eV, and the next band begins 0.10 eV above that."]}, "run_times": {"this_property": ["Our DFT code, r²SCAN single point with density of states, 2 runs (12 atoms, 6×6×6 k-mesh, 13×13×13 k-mesh for the density of states): 33 to 36 s each on 16 vCPUs (AMD EPYC).", "Of these, the runs added for the analysis of the shells (methods run: r²SCAN) used 8.8 vCPU-minutes.", "Of these, the runs added for the analysis of the band edges (methods run: r²SCAN) used 9.6 vCPU-minutes.", "A calculation may also rest on runs that weren't added for it."]}}